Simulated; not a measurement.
{"formula": "Li6Zr2O7", "space_group": "C2/c", "property": "relaxed structure and formation energy", "method": {"name": "r²SCAN", "program": "dft", "known_error": "On oxides and halides in our tests, it missed measured formation enthalpies by 0.07 eV per atom and volumes by 1% on average. Its competing phases and elements may have used any of our builds. Put on one zero, their energies agreed within 0.13 meV per atom in nine of ten, but about one magnetic run in fifty ended in another state."}, "notes": ["A learned potential took the relaxation's first steps, and DFT finished it. No distortion of lower symmetry was looked for, except any that an order of spins or orbitals brings, so the crystal may be unstable against one.", "The hull is built from a list of measured and predicted phases of these elements, in the same method. Most of those were relaxed by a learned potential and then loosely by DFT, which in a few left the potential's cell as it was.", "In our tests the cohesive energies of 22 transition metals missed by 0.4 eV per atom on average, and a compound carries its elements' errors in proportion.", "A label such as Li1 counts that element's sites, in the structure's order.", "The formation energy is relative to bcc Li, ω-Zr (lower in r²SCAN than its usual form) and O₂ molecules.", "The gap in r²SCAN is typically 20 to 30% too narrow, by our tests."], "values": {"formation_energy_eV_per_atom": -2.779, "energy_above_hull_meV_per_atom": 0, "cohesive_energy_eV_per_atom": 5.49, "band_gap_eV": 4.63, "gap_is_direct": false, "least_direct_gap_eV": 4.67, "density_g_per_cm3": 3.57, "volume_Å3_per_atom": 10.42, "magnetic_order": "none", "dimensions_of_bonding": 3, "is_polar": false, "nearest_neighbours_Å": {"Li–O": 1.94, "Zr–O": 2.04}, "neighbours": {"Li1": "5 O at 1.94 to 2.45 Å [LiO₅ square pyramid]", "Li2 and Li3": "5 O at 1.98 to 2.35 Å [LiO₅ square pyramid]", "Zr": "6 O at 2.04 to 2.17 Å [ZrO₆ octahedron, angles 82 to 95°]", "O1 and O4": "2 Zr at 2.05 to 2.13 Å and 4 Li at 2.14 to 2.45 Å", "O2": "5 Li at 1.94 to 2.01 Å and 1 Zr at 2.04 Å", "O3": "4 Li at 2.04 to 2.12 Å and 2 Zr at 2.15 and 2.17 Å"}, "shortest_distances_of_other_pairs_Å": {"Li–Li": 2.58, "Li–Zr": 2.89, "Zr–Zr": 3.25}, "lowest_mixture_of_other_formulas": [{"formula": "Li2ZrO3", "space_group": "C2/c", "share_of_atoms": 0.667, "formation_energy_eV_per_atom": -2.957, "structure_is_from": "the Materials Project"}, {"formula": "Li8ZrO6", "space_group": "R-3", "share_of_atoms": 0.333, "formation_energy_eV_per_atom": -2.382, "structure_is_from": "the Materials Project"}], "energy_above_that_mixture_meV_per_atom": -14}, "measured": ["Measured at an unlisted temperature: a = 10.445 Å, b = 5.989 Å, c = 10.200 Å and β = 100.26° (Czekalla and Jeitschko, Zeitschrift für anorganische und allgemeine Chemie 619, 2038, 1993; COD 1536206). The relaxed volume is 0.4% smaller. In the measured cell, the relaxed fractional coordinates put every atom within 0.05 Å of its measured place.", "Measured: volume 10.46 Å³/atom (diffraction)."], "structure": {"cell": {"a": 10.418, "b": 5.979, "c": 10.198, "beta": 100.21}, "sites": [["Li", "8f", 0.0599, 0.1441, 0.0841], ["Li", "8f", 0.0671, 0.3995, 0.6015], ["Li", "8f", 0.2064, 0.1286, 0.8956], ["Zr", "8f", 0.1834, 0.3791, 0.3645], ["O", "4e", 0, 0.3428, 0.25], ["O", "8f", 0.1214, 0.3772, 0.9785], ["O", "8f", 0.1326, 0.1311, 0.5023], ["O", "8f", 0.2543, 0.1131, 0.2574]], "relaxed_in": "r²SCAN", "before_relaxation": {"source": "a measured one from the Crystallography Open Database", "space_group": "C2/c", "cell": {"a": 10.445, "b": 5.989, "c": 10.2, "beta": 100.26}, "sites": [["Li", "8f", 0.0638, 0.1454, 0.0841], ["Li", "8f", 0.0665, 0.4038, 0.6031], ["Li", "8f", 0.2083, 0.1302, 0.898], ["Zr", "8f", 0.1834, 0.3787, 0.3646], ["O", "4e", 0, 0.3503, 0.25], ["O", "8f", 0.1217, 0.3777, 0.9773], ["O", "8f", 0.1338, 0.1339, 0.5023], ["O", "8f", 0.25, 0.1116, 0.2549]]}}, "notes_on_the_results": {"notes": ["Through its 5 O, Li1 shares edges with 5 Li and 3 Zr, and corners with 6 Li (Li–O–Li 103 to 175°) and 3 Zr. Through their 5 O, Li2 and Li3 each share edges with 4 Li and 4 Zr, and corners with 9 Li (Li–O–Li 98 to 177°). Through its 6 O, Zr shares edges with 11 Li and 1 Zr, and corners with 3 Li and 3 Zr (Zr–O–Zr 168 to 174°).", "Another structure of this formula, one built by analogy in space group C2/m, lies 1 meV per atom above the crystal, which counts as a tie, and has nearly the same volume.", "The relaxed crystal is itself among the listed phases, one from the Materials Project, and the Materials Project or the COD lists a sample in its space group.", "No moments survive from a start with parallel spins.", "The band gap is indirect, from Γ to the zone-boundary point k = (0, 0, 0.5). The least direct gap lies at Γ. Here k is in the reciprocal axes of the conventional cell."]}, "run_times": {"relaxation_and_ground_state": ["The learned potential PET-MAD, first guess at the structure, which DFT may not use (30 atoms): 14 s on 4 vCPUs (Intel Xeon).", "r²SCAN single point, 2 runs (30 atoms): 8 s (36 k-points, spin-polarised) and 16 s (147 k-points) on 16 vCPUs (AMD EPYC).", "r²SCAN relaxation (30 atoms, 36 k-points, 6 steps): 10 s on 16 vCPUs (AMD EPYC).", "r²SCAN single point with band energies, 2 runs (30 atoms, 36 k-points): 9 s (bands at 11 k-points) and 13 s (bands at 87 k-points) on 16 vCPUs (AMD EPYC).", "Together these used 16 vCPU-minutes."]}}